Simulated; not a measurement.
{"material": "amorphous Sb₃₂Se₆₃S₅", "nominal_atomic_percent": {"S": 5.0, "Sb": 32.0, "Se": 63.0}, "how_its_cells_were_made": "A learned potential (a NEP) cooled 6 melts of about 100 atoms (starting temperature 1200 K) at 0.7 K/ps, under 0.3 GPa, and another, PET-MAD, annealed them. VASP, in r²SCAN+rVV10 without spin, then relaxed each glass's atoms and volume at 0 K. The melts were cooled under a load, which was chosen to bring six trial glasses near their measured densities. So fast a quench leaves more disorder than a real glass has, and the composition may really crystallise or unmix.", "cell": "Number 2 of 6. One cell's values scatter about the glass's.", "atoms_in_the_cell": {"S": 5, "Sb": 32, "Se": 63}, "structure": {"method": "A learned potential's quench, last relaxed in r²SCAN+rVV10 by our DFT code.", "cubic_cell_side_angstrom": 14.357, "positions_angstrom": {"S": [[2.28, 9.57, 9.19], [4.33, 1.63, 10.18], [3.17, 12.06, 6.24], [12.41, 9.82, 0.45], [1.98, 5.46, 6.39]], "Sb": [[3.08, 12.16, 0.07], [4.55, 10.13, 7.19], [6.31, 2.44, 8.83], [5.55, 13.0, 4.91], [9.28, 3.65, 1.21], [7.89, 7.71, 0.35], [0.45, 9.5, 7.04], [12.76, 14.12, 3.57], [13.92, 10.98, 1.97], [14.17, 4.36, 1.68], [2.68, 4.39, 4.3], [6.16, 7.76, 3.84], [11.36, 3.61, 4.21], [2.54, 3.77, 8.12], [12.16, 12.72, 7.16], [14.21, 9.29, 13.24], [11.21, 8.5, 8.33], [9.86, 11.53, 9.94], [3.69, 13.98, 8.88], [4.01, 6.13, 0.87], [10.6, 1.15, 13.35], [3.96, 10.35, 11.31], [10.48, 10.06, 3.93], [13.64, 6.48, 4.97], [5.02, 5.47, 11.5], [6.37, 0.5, 1.85], [13.75, 2.09, 11.09], [2.58, 10.93, 4.09], [11.59, 1.81, 7.53], [9.4, 8.1, 11.57], [6.63, 13.23, 12.38], [11.81, 4.93, 11.56]], "Se": [[11.26, 2.61, 10.35], [5.01, 5.27, 3.63], [3.48, 8.66, 5.24], [8.99, 3.21, 13.05], [2.13, 3.04, 1.21], [5.44, 11.07, 13.57], [2.15, 3.21, 13.2], [10.92, 0.65, 5.17], [8.06, 4.27, 5.65], [8.08, 13.88, 0.14], [2.17, 0.91, 12.6], [6.8, 11.07, 6.13], [7.88, 10.34, 3.3], [13.25, 13.66, 11.25], [7.11, 4.28, 10.4], [13.9, 2.91, 3.83], [13.49, 11.07, 8.66], [8.54, 9.54, 8.98], [11.5, 9.56, 11.23], [12.88, 2.55, 13.55], [5.58, 0.2, 7.21], [10.25, 6.32, 9.73], [2.84, 7.44, 9.21], [13.98, 6.69, 13.58], [8.78, 11.67, 12.26], [14.12, 1.01, 8.18], [5.12, 7.21, 8.61], [11.87, 5.97, 3.06], [8.58, 2.79, 7.35], [10.2, 7.4, 6.0], [1.59, 9.56, 0.86], [8.2, 6.55, 2.62], [8.09, 0.69, 10.19], [2.09, 13.88, 3.24], [4.79, 11.47, 2.86], [6.24, 7.69, 10.66], [2.04, 11.95, 12.01], [0.12, 13.25, 0.53], [10.28, 6.96, 13.82], [10.3, 11.13, 6.3], [14.02, 12.75, 5.38], [13.36, 9.04, 4.7], [6.97, 2.98, 2.19], [11.17, 12.25, 2.54], [4.86, 3.78, 7.02], [5.95, 4.95, 13.85], [5.31, 12.02, 9.74], [10.53, 1.37, 1.62], [5.04, 8.44, 1.57], [1.43, 6.33, 12.09], [8.71, 10.11, 1.09], [12.59, 13.06, 13.38], [3.31, 7.58, 13.05], [1.65, 1.61, 6.88], [1.27, 6.25, 3.0], [3.81, 0.67, 4.22], [13.78, 7.35, 8.04], [4.1, 0.31, 13.84], [8.09, 6.49, 6.51], [8.33, 13.45, 8.55], [11.91, 4.23, 6.71], [14.04, 4.81, 10.25], [7.67, 14.12, 3.98]]}}, "density": {"method": "The volume that VASP's r²SCAN+rVV10 gave after the learned potential's quench.", "known_error": "It was about 4% under the measured density in 32 chalcogenide glasses and films.", "g_per_cm3": 5.07}, "thermal_conductivity": {"method": "Calculated by the harmonic theory of Allen and Feldman, in r²SCAN+rVV10 without spin, by our plane-wave PAW DFT code. That relaxed the cell's atoms again at its volume, to 0.003 eV/Å, and found its force constants by perturbation theory, at 300 eV and Γ. They were interpolated to 4×4×4 wavevectors. The long-ranged forces of the Born charges are left out in this cell, where the filled and empty levels at that k-point, which may be a defect's, lie within 0.5 eV, and the levels there are smeared by 0.05 eV. A mode's diffusivity sums its couplings to the others by the heat flux, and we gave that sum's delta function a Gaussian's standard deviation of 0.34 meV, which is four spacings of the lower half of the modes. The modes have Bose–Einstein statistics, and the structure is frozen at every temperature. Anharmonicity, the long free paths of sound waves, any electrons' heat and a film's interfaces are left out.", "known_error": "It usually reads low, and it failed its check on changes. For about 35 chalcogenide glasses and films at room temperature, it gave a median of about 0.75 of the measured value, and 0.6 to 1.15 for eight in ten. Most bulk selenides read about 0.7, as did Ge₂Sb₂Te₅, the best-measured film, while one laboratory's films and two Te-rich glasses mostly read high. It followed the changes among bulk Ge–Ga–Se glasses, but among like tellurides it did worse than assuming none. Other temperatures are unchecked, and many such glasses soften or crystallise below 600 K.", "at_300_k_w_per_m_k": 0.178, "along_x_y_and_z_at_300_k_w_per_m_k": [0.171, 0.184, 0.179], "by_temperature_w_per_m_k": {"100 K": 0.162, "150 K": 0.171, "200 K": 0.175, "250 K": 0.177, "300 K": 0.178, "400 K": 0.179, "500 K": 0.18, "600 K": 0.18}}, "run_times": ["r²SCAN+rVV10 relaxation, perturbation theory and Allen–Feldman sums in our DFT code (100 atoms): 1,515 s on 16 vCPUs (Intel Xeon)."]}